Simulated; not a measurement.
{"material": "amorphous SiO₂/largely crystalline HfO₂ with an oxide layer of 75% Ba and 25% Y", "family": "dipole layers between amorphous silica and largely crystalline hafnia", "design": {"dopant": "Ba", "codopant": "Y", "share": 25}, "added_cations_1e14_per_cm2": {"Ba": 5.44, "Y": 1.81}, "method": "Learned potentials made this structure. NEP89 quenched the two films, and PET-MAD relaxed them, and then, with every mass set to 25 u, melted the middle of the stack at 5000 K, held it at 3200 K for 4.5 ps, cooled it to 1400 K in 9 ps and then to 100 K, and relaxed it. r²SCAN at 500 eV (PAW, Γ point, dipole correction) then relaxed it for up to 12 steps, towards 0.12 eV/Å. Atoms tagged 0 stayed where the potentials put them, and those tagged 2 moved as one body. The undoped stacks' and crystalline oxides' values were calculated beforehand in the DFT code, with the same PAW files. A threshold shift is the vacuum step of a blank, which is the same stack with a layer of HfO₂, less this stack's.", "check_against_measurements": "This method missed its check: for six elements, differences between mean shifts were 0.32 V off, where 0.25 was allowed and predicting no change gives 0.44. That supports a large change's direction, and not its size. The other quantities are unchecked. No measured shift was compared for Ba. Measured with Y alone, in other stacks: −0.14 V for 0.1 nm of its oxide, and −0.22 V for 0.7 nm (Zheng et al., IEEE Transactions on Electron Devices, 2022).", "limits": "There is no silicon channel, gate metal or fixed charge, and the layer was put at the interface by hand. The potentials have no explicit long-range electrostatics. PET-MAD's energies favour large dipoles more than r²SCAN's do, so it probably exaggerates differences between layers. The slab's free faces can set its gap. The melt's height is fixed by an assumed volume for each oxide, which the added thickness mostly repeats.", "note": "This is one small glass. Its step scatters from glass to glass by 0.6 to 1.2 V, depending on the layer, so only the mean of many is a prediction. A state's shares are as the DFT code divides it among the atoms, and another division would give other shares.", "zero_of_the_shifts": "The blank only adds HfO₂ to HfO₂, which should shift nothing, yet its vacuum step lies 0.26 ± 0.05 V from that of the stack with no layer, for an unknown cause. So the zero of these shifts is unsure by about that much, and those from the blank were mostly more negative than the measured ones.", "threshold_shift_of_all_cells_V": {"mean": -1.22, "standard_error": 0.086, "cells": 128, "mean_from_the_stack_with_no_layer": -0.955}, "r2SCAN": {"vacuum_step_hafnia_less_silica_eV": 0.29, "slab_gap_eV": 3.91, "highest_filled_state_shares": {"O": 0.95, "Si": 0.0, "Hf": 0.05, "Y": 0.0, "Ba": 0.0}, "lowest_empty_state_shares": {"O": 0.68, "Si": 0.28, "Hf": 0.0, "Y": 0.0, "Ba": 0.04}, "threshold_shift_V": -1.875, "largest_force_left_eV_per_angstrom": 0.096, "dopants": {"Ba": {"effective_coordination_number": 5.68, "oxygen_bond_angstrom": 2.741, "share_of_its_oxygens_on_Si": 0.57, "share_of_its_oxygens_on_Hf": 0.43}, "Y": {"effective_coordination_number": 5.5, "oxygen_bond_angstrom": 2.281, "share_of_its_oxygens_on_Si": 0.36, "share_of_its_oxygens_on_Hf": 0.64}}, "Si_O_Si_bridges": 44, "oxygens_on_one_Si": 8, "O_O_bonds": 0}, "structure_from_the_learned_potentials": {"cell_angstrom": [10.5, 10.5, 30.0], "elements": "O O Si O O O O Si O O O Si O O O Si O Si Si O O O O O O O Si O Si Si O O O Si O O Si O Si O Si O O O O Si O O Si O Si O O O O Si O O Si O O Si Si O O Si Si O Si Si O O O Hf O Hf O Hf Hf Hf Hf Hf O O O O O Hf O O O O O O O Hf O Hf O Hf O Hf O O Hf O Hf O Hf O O O Hf O O O O Hf O O O O O Hf O Hf Hf O O O Hf O Hf O O O O Hf O Hf O O O O Y Y O Ba O Ba Ba O Ba Ba O O Ba O O O O", "tags": "01110110011110011111010011011001010100000110011000001100011110110000110111122212122222121112121122212221112212111122212212121121121111112222212111111111111111111", "positions_angstrom": [[8.967, 6.445, 8.542], [1.252, 10.438, 14.888], [0.736, 1.939, 11.147], [4.974, 6.689, 10.194], [9.405, 0.626, 8.428], [7.634, 3.461, 12.382], [9.284, 4.951, 10.72], [9.169, 3.607, 6.673], [5.308, 5.463, 5.714], [5.853, 2.029, 13.919], [7.484, 9.071, 12.833], [7.621, 7.479, 12.362], [4.562, 8.679, 11.84], [7.286, 8.563, 8.305], [1.901, 3.538, 7.954], [1.041, 10.403, 13.329], [8.64, 10.426, 10.871], [2.027, 4.264, 9.357], [9.786, 10.325, 9.745], [2.832, 9.453, 10.046], [4.008, 9.13, 7.794], [3.531, 4.791, 9.514], [6.119, 5.39, 8.146], [0.86, 5.498, 9.215], [3.831, 0.644, 11.828], [8.148, 1.047, 13.283], [3.455, 10.267, 8.79], [9.732, 2.475, 11.253], [3.311, 9.65, 11.578], [6.698, 5.622, 6.595], [3.082, 10.198, 5.632], [0.644, 0.549, 10.299], [2.336, 0.606, 7.966], [8.571, 10.218, 12.458], [7.866, 4.524, 6.247], [1.232, 1.427, 12.644], [9.377, 0.523, 6.801], [7.292, 7.122, 6.239], [1.704, 3.716, 6.352], [3.676, 7.601, 5.499], [1.979, 0.696, 6.371], [2.039, 9.343, 12.542], [6.157, 6.781, 12.562], [3.804, 6.419, 7.678], [4.608, 0.813, 9.312], [3.297, 6.773, 14.282], [6.377, 1.244, 11.373], [8.884, 2.026, 6.348], [8.414, 7.812, 9.216], [9.402, 3.874, 8.258], [4.685, 5.792, 8.87], [0.396, 0.261, 6.223], [1.635, 3.181, 10.547], [1.708, 6.737, 14.696], [2.661, 4.949, 5.789], [9.754, 5.168, 9.163], [0.123, 4.007, 5.99], [10.109, 4.282, 13.179], [6.89, 2.035, 12.72], [3.918, 8.179, 14.774], [7.915, 7.525, 10.736], [7.172, 8.71, 6.671], [9.173, 3.838, 11.973], [4.511, 3.017, 11.185], [8.358, 9.813, 6.302], [4.127, 9.036, 6.178], [3.829, 6.07, 6.096], [2.122, 2.226, 5.795], [4.788, 7.084, 11.754], [4.849, 1.535, 10.822], [5.762, 9.239, 6.005], [9.798, 8.73, 9.376], [5.867, 4.443, 18.743], [7.408, 3.119, 18.443], [0.374, 1.722, 20.43], [3.887, 9.466, 22.967], [0.385, 5.585, 24.446], [2.134, 1.63, 24.07], [4.047, 8.34, 19.171], [7.382, 4.222, 22.977], [5.52, 5.508, 20.361], [2.135, 6.882, 24.075], [9.125, 5.632, 22.495], [7.387, 8.03, 24.501], [9.122, 0.382, 22.483], [0.384, 8.028, 24.497], [3.871, 9.647, 20.837], [0.384, 4.219, 22.972], [7.376, 9.732, 20.737], [0.487, 3.963, 16.754], [3.456, 7.283, 17.523], [5.637, 8.352, 22.686], [2.137, 9.373, 18.838], [2.134, 5.631, 22.491], [0.395, 4.361, 20.831], [0.168, 8.438, 19.069], [7.382, 2.777, 24.499], [7.384, 9.468, 22.967], [9.131, 3.106, 22.683], [9.272, 5.648, 20.386], [9.134, 8.352, 22.683], [0.383, 9.467, 22.968], [7.379, 0.335, 24.441], [7.403, 1.824, 20.324], [7.37, 8.59, 18.723], [0.346, 9.698, 20.779], [9.13, 1.631, 24.069], [5.633, 3.105, 22.685], [2.081, 0.493, 20.222], [5.636, 5.634, 22.493], [3.902, 4.366, 20.909], [3.719, 6.833, 20.398], [0.4, 3.143, 18.832], [0.653, 6.838, 20.178], [3.886, 0.332, 24.44], [2.136, 3.102, 22.68], [0.385, 2.775, 24.492], [9.106, 0.674, 20.247], [5.632, 0.382, 22.481], [3.885, 8.027, 24.497], [7.411, 4.851, 20.882], [2.135, 8.352, 22.683], [8.825, 7.256, 19.263], [5.636, 6.881, 24.079], [3.887, 1.483, 19.89], [3.839, 1.781, 17.75], [5.632, 1.628, 24.07], [7.266, 8.13, 16.813], [9.173, 4.432, 18.866], [0.376, 0.335, 24.44], [5.726, 0.625, 20.231], [9.228, 1.934, 18.38], [2.202, 5.512, 20.445], [1.844, 1.647, 18.403], [5.946, 7.188, 19.273], [5.889, 1.715, 18.214], [7.381, 5.585, 24.457], [9.133, 6.882, 24.079], [3.881, 2.774, 24.499], [3.885, 4.219, 22.974], [2.132, 0.38, 22.487], [3.627, 3.321, 16.575], [3.884, 5.584, 24.449], [2.047, 4.491, 18.781], [2.378, 5.073, 16.726], [2.298, 8.952, 16.331], [10.062, 9.789, 12.953], [5.831, 9.936, 15.284], [5.58, 9.684, 18.764], [5.84, 5.811, 16.624], [9.541, 2.305, 15.56], [7.685, 3.78, 16.611], [3.621, 3.111, 13.57], [0.526, 6.665, 12.287], [3.508, 6.466, 12.598], [3.763, 0.148, 16.637], [9.426, 6.229, 16.057], [0.499, 7.883, 17.189], [9.118, 9.786, 18.727], [3.918, 5.45, 14.96], [8.737, 6.831, 13.27]]}, "structure_after_r2SCAN": {"cell_angstrom": [10.5, 10.5, 30.0], "elements": "O O Si O O O O Si O O O Si O O O Si O Si Si O O O O O O O Si O Si Si O O O Si O O Si O Si O Si O O O O Si O O Si O Si O O O O Si O O Si O O Si Si O O Si Si O Si Si O O O Hf O Hf O Hf Hf Hf Hf Hf O O O O O Hf O O O O O O O Hf O Hf O Hf O Hf O O Hf O Hf O Hf O O O Hf O O O O Hf O O O O O Hf O Hf Hf O O O Hf O Hf O O O O Hf O Hf O O O O Y Y O Ba O Ba Ba O Ba Ba O O Ba O O O O", "tags": "01110110011110011111010011011001010100000110011000001100011110110000110111122212122222121112121122212221112212111122212212121121121111112222212111111111111111111", "positions_angstrom": [[8.967, 6.445, 8.542], [1.168, 10.541, 14.816], [0.709, 1.964, 11.099], [5.031, 6.798, 10.074], [9.405, 0.626, 8.428], [7.674, 3.501, 12.37], [9.254, 4.985, 10.695], [9.169, 3.607, 6.673], [5.308, 5.463, 5.714], [5.859, 2.069, 13.825], [7.516, 9.067, 12.815], [7.611, 7.479, 12.343], [4.692, 8.853, 11.682], [7.286, 8.563, 8.305], [1.901, 3.538, 7.954], [1.031, 10.45, 13.258], [8.613, 10.419, 10.823], [2.029, 4.279, 9.353], [9.788, 10.316, 9.735], [2.813, 9.494, 10.05], [4.008, 9.13, 7.794], [3.515, 4.845, 9.534], [6.119, 5.39, 8.146], [0.86, 5.498, 9.215], [3.831, 0.766, 11.788], [8.169, 1.058, 13.215], [3.455, 10.267, 8.79], [9.707, 2.506, 11.16], [3.363, 9.751, 11.555], [6.698, 5.622, 6.595], [3.082, 10.198, 5.632], [0.634, 0.553, 10.283], [2.336, 0.606, 7.966], [8.578, 10.216, 12.412], [7.866, 4.524, 6.247], [1.184, 1.478, 12.6], [9.377, 0.523, 6.801], [7.292, 7.122, 6.239], [1.704, 3.716, 6.352], [3.676, 7.601, 5.499], [1.979, 0.696, 6.371], [2.103, 9.435, 12.531], [6.12, 6.837, 12.484], [3.804, 6.419, 7.678], [4.608, 0.813, 9.312], [3.34, 6.954, 13.992], [6.414, 1.291, 11.307], [8.884, 2.026, 6.348], [8.414, 7.812, 9.216], [9.402, 3.874, 8.258], [4.685, 5.792, 8.87], [0.396, 0.261, 6.223], [1.644, 3.181, 10.518], [1.771, 6.884, 14.43], [2.661, 4.949, 5.789], [9.754, 5.168, 9.163], [0.123, 4.007, 5.99], [10.208, 4.292, 13.076], [6.923, 2.071, 12.662], [3.99, 8.342, 14.47], [7.925, 7.538, 10.724], [7.172, 8.71, 6.671], [9.197, 3.868, 11.929], [4.597, 3.098, 11.053], [8.358, 9.813, 6.302], [4.127, 9.036, 6.178], [3.829, 6.07, 6.096], [2.122, 2.226, 5.795], [4.822, 7.244, 11.606], [4.891, 1.595, 10.769], [5.762, 9.239, 6.005], [9.808, 8.724, 9.36], [6.047, 4.608, 18.28], [7.586, 3.279, 18.059], [0.569, 1.861, 20.031], [4.094, 9.608, 22.516], [0.593, 5.726, 23.995], [2.342, 1.771, 23.619], [4.274, 8.467, 18.774], [7.59, 4.364, 22.526], [5.718, 5.64, 19.926], [2.343, 7.023, 23.624], [9.333, 5.774, 22.044], [7.595, 8.172, 24.05], [9.33, 0.523, 22.032], [0.592, 8.169, 24.046], [4.103, 9.801, 20.381], [0.592, 4.36, 22.521], [7.564, 9.866, 20.281], [0.687, 4.076, 16.376], [3.662, 7.407, 17.142], [5.845, 8.493, 22.235], [2.337, 9.5, 18.427], [2.341, 5.773, 22.04], [0.594, 4.489, 20.379], [0.355, 8.557, 18.691], [7.59, 2.919, 24.048], [7.592, 9.61, 22.516], [9.339, 3.247, 22.232], [9.474, 5.777, 19.957], [9.342, 8.493, 22.232], [0.591, 9.609, 22.517], [7.587, 0.477, 23.99], [7.586, 1.955, 19.898], [7.571, 8.716, 18.326], [0.55, 9.848, 20.346], [9.338, 1.773, 23.618], [5.841, 3.247, 22.234], [2.277, 0.64, 19.798], [5.844, 5.776, 22.042], [4.102, 4.505, 20.451], [3.923, 6.978, 20.002], [0.604, 3.295, 18.459], [0.836, 6.966, 19.796], [4.094, 0.474, 23.989], [2.344, 3.244, 22.229], [0.593, 2.917, 24.041], [9.303, 0.816, 19.815], [5.84, 0.524, 22.03], [4.093, 8.168, 24.046], [7.614, 4.937, 20.407], [2.343, 8.494, 22.232], [9.022, 7.388, 18.857], [5.844, 7.023, 23.628], [4.084, 1.647, 19.486], [4.01, 1.997, 17.365], [5.84, 1.77, 23.619], [7.458, 8.213, 16.436], [9.386, 4.612, 18.395], [0.584, 0.476, 23.988], [5.915, 0.76, 19.782], [9.421, 2.082, 18.004], [2.412, 5.671, 20.021], [2.031, 1.8, 18.012], [6.146, 7.345, 18.901], [6.074, 1.862, 17.778], [7.589, 5.727, 24.006], [9.341, 7.024, 23.628], [4.089, 2.916, 24.048], [4.093, 4.36, 22.522], [2.339, 0.521, 22.036], [3.785, 3.536, 16.193], [4.092, 5.726, 23.998], [2.247, 4.632, 18.372], [2.498, 5.296, 16.36], [2.436, 9.104, 16.064], [10.09, 9.773, 12.837], [5.996, 10.102, 15.176], [5.782, 9.824, 18.265], [6.003, 5.915, 16.119], [9.786, 2.353, 15.286], [7.864, 3.871, 16.216], [3.631, 3.154, 13.482], [0.516, 6.761, 12.162], [3.45, 6.703, 12.308], [3.858, 0.396, 16.238], [9.522, 6.229, 15.889], [0.729, 7.899, 16.872], [9.32, 9.913, 18.296], [3.989, 5.61, 14.581], [8.714, 6.772, 13.21]]}, "run_times": ["melt and quench of 2 cells with the learned potential PET-MAD, 64 runs (161 atoms): 1,936 to 6,638 s each on 4 vCPUs (AMD EPYC, Intel Xeon).", "r²SCAN relaxation, 128 runs (161 atoms): 107 to 960 s each on 16 vCPUs (AMD EPYC, Intel Xeon).", "HSE06 single point, 4 runs (161 atoms): 423 to 945 s each on 16 vCPUs (AMD EPYC, Intel Xeon)."]}